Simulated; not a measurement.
{"series": "Wet etching by water, with 3 further water molecules: Ge(OH)–SiH₃, with SiH₃ or GeH₃ on the centre", "what_changes": "the number of GeH₃ groups on the centre", "about": "These values are gathered from the members' own records, and the series may have further members that aren't given here. A pair of members is compared in the methods that have both. The methods disagree on it if two put it in opposite orders, each by more than any stated margin, and it's otherwise too close to tell if one is within that margin. Signs are counted likewise. A percentage is null where the mean size is within the margin. Agreement between methods doesn't show that they're right.", "quantities": [{"quantity": "the free-energy barrier at 25 °C, in kJ/mol, as the largest rise from the separate reactants, their complex or an intermediate", "methods_and_checks": ["Each cluster is a free molecule, whose name gives the bond that breaks after a dash, or as atoms 1 and 2 of its SMILES, and one step's rate isn't a film's etch rate. The functionals' values are def2-TZVPD single points by PySCF 2.15.1, in SMD water unless another continuum is named, on B3LYP-D4's structures, which a learned potential proposed, and with B3LYP-D4's vibrations. Any CCSD(T) is Psi4 1.11's DLPNO, with MP2's correction to the basis limit and ωB97M-V's solvation. The separate reactants are the cluster alone, and the etchant with its waters, each at 1 mol/L but for water, which is pure. Every method's barrier is along the path whose top is the lowest found by ωB97M-V, though it may start from a minimum beside that path, and every method's highest free energy is on that same path, which needn't be the lowest by the other methods. These calculations missed their check against measurements. ωB97M-V's barriers are 13 kJ/mol (17%) off on average for molecules in water, and order 49 of 53 clearly different pairs rightly, but its differences are about as far off as the measured ones are large. Against films' etch rates it's 27 kJ/mol (30%) off for Si, Ge and their compounds, and 44 (54%) too low for metals' oxides. It orders only 24 of 35 clear pairs of films rightly, and wrongly makes nitride faster than silica in dilute HF, and Ge slower than Si in H₂O₂."], "members": [{"member": "Ge(SiH₃)₂(OH)–SiH₃", "note": "Direct.", "ωB97M-V": 164.1, "PBE0-D3(BJ)": 159.8, "r²SCAN-D4": 158.4, "LC-ωPBE-D3(BJ)": 174.6, "ωB97M-V in C-PCM": 170.7}, {"member": "Ge(GeH₃)(SiH₃)(OH)–SiH₃", "note": "Direct.", "ωB97M-V": 165.8, "PBE0-D3(BJ)": 161.6, "r²SCAN-D4": 161.8, "LC-ωPBE-D3(BJ)": 175.9, "ωB97M-V in C-PCM": 169.8}, {"member": "Ge(GeH₃)₂(OH)–SiH₃", "note": "Direct.", "ωB97M-V": 167.1, "PBE0-D3(BJ)": 162.0, "r²SCAN-D4": 162.8, "LC-ωPBE-D3(BJ)": 177.2, "ωB97M-V in C-PCM": 174.5}], "agreement": {"margin": 4.0, "all methods": {"on_each_member's_sign": {"agree": 3, "disagree": 0}, "on_each_pair's_order": {"agree": 0, "disagree": 0, "too_close_to_tell": 3}}, "PBE0-D3(BJ) against ωB97M-V": {"on_each_member's_sign": {"agree": 3, "disagree": 0}, "on_each_pair's_order": {"agree": 0, "disagree": 0, "too_close_to_tell": 3}, "mean_difference": -4.53, "mean_absolute_difference_as_percent_of_the_mean_size": 2.7, "mean_absolute_difference_in_changes_between_members_as_percent_of_their_mean_size": null}, "r²SCAN-D4 against ωB97M-V": {"on_each_member's_sign": {"agree": 3, "disagree": 0}, "on_each_pair's_order": {"agree": 0, "disagree": 0, "too_close_to_tell": 3}, "mean_difference": -4.67, "mean_absolute_difference_as_percent_of_the_mean_size": 2.8, "mean_absolute_difference_in_changes_between_members_as_percent_of_their_mean_size": null}, "LC-ωPBE-D3(BJ) against ωB97M-V": {"on_each_member's_sign": {"agree": 3, "disagree": 0}, "on_each_pair's_order": {"agree": 0, "disagree": 0, "too_close_to_tell": 3}, "mean_difference": 10.2, "mean_absolute_difference_as_percent_of_the_mean_size": 6.2, "mean_absolute_difference_in_changes_between_members_as_percent_of_their_mean_size": null}, "ωB97M-V in C-PCM against ωB97M-V": {"on_each_member's_sign": {"agree": 3, "disagree": 0}, "on_each_pair's_order": {"agree": 0, "disagree": 0, "too_close_to_tell": 3}, "mean_difference": 6.0, "mean_absolute_difference_as_percent_of_the_mean_size": 3.6, "mean_absolute_difference_in_changes_between_members_as_percent_of_their_mean_size": null}}}, {"quantity": "the path's highest free energy above the separate reactants at 25 °C, in kJ/mol", "methods_and_checks": ["Each cluster is a free molecule, whose name gives the bond that breaks after a dash, or as atoms 1 and 2 of its SMILES, and one step's rate isn't a film's etch rate. The functionals' values are def2-TZVPD single points by PySCF 2.15.1, in SMD water unless another continuum is named, on B3LYP-D4's structures, which a learned potential proposed, and with B3LYP-D4's vibrations. Any CCSD(T) is Psi4 1.11's DLPNO, with MP2's correction to the basis limit and ωB97M-V's solvation. The separate reactants are the cluster alone, and the etchant with its waters, each at 1 mol/L but for water, which is pure. Every method's barrier is along the path whose top is the lowest found by ωB97M-V, though it may start from a minimum beside that path, and every method's highest free energy is on that same path, which needn't be the lowest by the other methods. These calculations missed their check against measurements. ωB97M-V's barriers are 13 kJ/mol (17%) off on average for molecules in water, and order 49 of 53 clearly different pairs rightly, but its differences are about as far off as the measured ones are large. Against films' etch rates it's 27 kJ/mol (30%) off for Si, Ge and their compounds, and 44 (54%) too low for metals' oxides. It orders only 24 of 35 clear pairs of films rightly, and wrongly makes nitride faster than silica in dilute HF, and Ge slower than Si in H₂O₂."], "members": [{"member": "Ge(SiH₃)₂(OH)–SiH₃", "ωB97M-V": 164.1, "PBE0-D3(BJ)": 159.8, "r²SCAN-D4": 158.4, "LC-ωPBE-D3(BJ)": 174.6, "ωB97M-V in C-PCM": 170.7}, {"member": "Ge(GeH₃)(SiH₃)(OH)–SiH₃", "ωB97M-V": 165.8, "PBE0-D3(BJ)": 161.6, "r²SCAN-D4": 161.8, "LC-ωPBE-D3(BJ)": 175.9, "ωB97M-V in C-PCM": 169.8}, {"member": "Ge(GeH₃)₂(OH)–SiH₃", "ωB97M-V": 167.1, "PBE0-D3(BJ)": 162.0, "r²SCAN-D4": 162.8, "LC-ωPBE-D3(BJ)": 177.2, "ωB97M-V in C-PCM": 174.5}], "agreement": {"margin": 4.0, "all methods": {"on_each_member's_sign": {"agree": 3, "disagree": 0}, "on_each_pair's_order": {"agree": 0, "disagree": 0, "too_close_to_tell": 3}}, "PBE0-D3(BJ) against ωB97M-V": {"on_each_member's_sign": {"agree": 3, "disagree": 0}, "on_each_pair's_order": {"agree": 0, "disagree": 0, "too_close_to_tell": 3}, "mean_difference": -4.53, "mean_absolute_difference_as_percent_of_the_mean_size": 2.7, "mean_absolute_difference_in_changes_between_members_as_percent_of_their_mean_size": null}, "r²SCAN-D4 against ωB97M-V": {"on_each_member's_sign": {"agree": 3, "disagree": 0}, "on_each_pair's_order": {"agree": 0, "disagree": 0, "too_close_to_tell": 3}, "mean_difference": -4.67, "mean_absolute_difference_as_percent_of_the_mean_size": 2.8, "mean_absolute_difference_in_changes_between_members_as_percent_of_their_mean_size": null}, "LC-ωPBE-D3(BJ) against ωB97M-V": {"on_each_member's_sign": {"agree": 3, "disagree": 0}, "on_each_pair's_order": {"agree": 0, "disagree": 0, "too_close_to_tell": 3}, "mean_difference": 10.2, "mean_absolute_difference_as_percent_of_the_mean_size": 6.2, "mean_absolute_difference_in_changes_between_members_as_percent_of_their_mean_size": null}, "ωB97M-V in C-PCM against ωB97M-V": {"on_each_member's_sign": {"agree": 3, "disagree": 0}, "on_each_pair's_order": {"agree": 0, "disagree": 0, "too_close_to_tell": 3}, "mean_difference": 6.0, "mean_absolute_difference_as_percent_of_the_mean_size": 3.6, "mean_absolute_difference_in_changes_between_members_as_percent_of_their_mean_size": null}}}, {"quantity": "the free energy of the whole reaction with the neutral reagent, between separate molecules with no explicit water at 25 °C, in kJ/mol", "methods_and_checks": ["Each cluster is a free molecule, whose name gives the bond that breaks after a dash, or as atoms 1 and 2 of its SMILES, and one step's rate isn't a film's etch rate. The functionals' values are def2-TZVPD single points by PySCF 2.15.1, in SMD water unless another continuum is named, on B3LYP-D4's structures, which a learned potential proposed, and with B3LYP-D4's vibrations. Any CCSD(T) is Psi4 1.11's DLPNO, with MP2's correction to the basis limit and ωB97M-V's solvation. The separate reactants are the cluster alone, and the etchant with its waters, each at 1 mol/L but for water, which is pure.", "Against eight measured equilibria, ωB97M-V's net reactions are 28 kJ/mol (109%) too favourable for the four in which HF replaces a borate's OH, and 6 (47%) off on average for the rest."], "members": [{"member": "Ge(SiH₃)₂(OH)–SiH₃", "ωB97M-V": -26.0, "PBE0-D3(BJ)": -9.1, "r²SCAN-D4": -21.6, "LC-ωPBE-D3(BJ)": -15.9, "CCSD(T)": -18.8, "ωB97M-V in C-PCM": -27.4}, {"member": "Ge(GeH₃)(SiH₃)(OH)–SiH₃", "ωB97M-V": -28.4, "PBE0-D3(BJ)": -11.4, "r²SCAN-D4": -24.0, "LC-ωPBE-D3(BJ)": -18.3, "CCSD(T)": -21.1, "ωB97M-V in C-PCM": -27.6}, {"member": "Ge(GeH₃)₂(OH)–SiH₃", "ωB97M-V": -29.4, "PBE0-D3(BJ)": -12.5, "r²SCAN-D4": -25.1, "LC-ωPBE-D3(BJ)": -19.5, "CCSD(T)": -21.5, "ωB97M-V in C-PCM": -27.8}], "agreement": {"margin": 4.0, "all methods": {"on_each_member's_sign": {"agree": 3, "disagree": 0}, "on_each_pair's_order": {"agree": 0, "disagree": 0, "too_close_to_tell": 3}}, "PBE0-D3(BJ) against ωB97M-V": {"on_each_member's_sign": {"agree": 3, "disagree": 0}, "on_each_pair's_order": {"agree": 0, "disagree": 0, "too_close_to_tell": 3}, "mean_difference": 16.9, "mean_absolute_difference_as_percent_of_the_mean_size": 60.6, "mean_absolute_difference_in_changes_between_members_as_percent_of_their_mean_size": null}, "r²SCAN-D4 against ωB97M-V": {"on_each_member's_sign": {"agree": 3, "disagree": 0}, "on_each_pair's_order": {"agree": 0, "disagree": 0, "too_close_to_tell": 3}, "mean_difference": 4.37, "mean_absolute_difference_as_percent_of_the_mean_size": 15.6, "mean_absolute_difference_in_changes_between_members_as_percent_of_their_mean_size": null}, "LC-ωPBE-D3(BJ) against ωB97M-V": {"on_each_member's_sign": {"agree": 3, "disagree": 0}, "on_each_pair's_order": {"agree": 0, "disagree": 0, "too_close_to_tell": 3}, "mean_difference": 10.0, "mean_absolute_difference_as_percent_of_the_mean_size": 35.9, "mean_absolute_difference_in_changes_between_members_as_percent_of_their_mean_size": null}, "CCSD(T) against ωB97M-V": {"on_each_member's_sign": {"agree": 3, "disagree": 0}, "on_each_pair's_order": {"agree": 0, "disagree": 0, "too_close_to_tell": 3}, "mean_difference": 7.47, "mean_absolute_difference_as_percent_of_the_mean_size": 26.7, "mean_absolute_difference_in_changes_between_members_as_percent_of_their_mean_size": null}, "ωB97M-V in C-PCM against ωB97M-V": {"on_each_member's_sign": {"agree": 3, "disagree": 0}, "on_each_pair's_order": {"agree": 0, "disagree": 0, "too_close_to_tell": 3}, "mean_difference": 0.333, "mean_absolute_difference_as_percent_of_the_mean_size": 4.5, "mean_absolute_difference_in_changes_between_members_as_percent_of_their_mean_size": null}}}]}